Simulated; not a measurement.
{"series": "Capture at the (0/-1) level of P on a cation's site, in several hosts", "what_changes": "the host", "about": "These values are gathered from the members' own records, and the series may have further members that aren't given here. A pair of members is compared in the methods that have both. The methods disagree on it if two put it in opposite orders, each by more than any stated margin, and it's otherwise too close to tell if one is within that margin. Signs are counted likewise. A percentage is null where the mean size is within the margin. Agreement between methods doesn't show that they're right.", "quantities": [{"quantity": "the level above the valence band, in eV", "methods_and_checks": ["DFT, in supercells of 120 to 224 sites, with the screened hybrid HSE06, r²SCAN with 1/ε∞ of exact exchange (DD-r²SCAN), the middle-range hybrid HISS and plain r²SCAN. Each has its own band edges and its own curves, along the line between the two charges' minima. A small v is a vacancy. HSE06's levels passed their lab check, missing 55 measured ones, mostly in Si, Ge and GaN, by 0.13 eV on average (10% of the gap), while HISS's and r²SCAN's failed it. HSE06's differences within a host missed by 0.14 eV, nearly their own mean size, its only three in oxides were about 0.4 eV too shallow, and no gate oxide or silicon nitride was checked."], "members": [{"member": "P_Ga in zinc-blende GaP", "note": "Its own record has further notes.", "DD-r²SCAN": 1.94, "HISS": 2.26, "r²SCAN": 1.6}, {"member": "P_Ge in quartz-type GeO₂", "note": "0 is never the stable charge.", "DD-r²SCAN": 5.65, "HISS": 5.08, "r²SCAN": 3.29}, {"member": "P_Al in wurtzite AlN", "note": "-1 is never the stable charge.", "DD-r²SCAN": 5.36, "HISS": 5.46, "r²SCAN": 4.23}, {"member": "P_Hf in monoclinic HfO₂", "note": "0 is never the stable charge.", "DD-r²SCAN": 3.23, "HISS": 3.3, "r²SCAN": 2.01}, {"member": "P_Si in β-Si₃N₄", "note": "0 is never the stable charge. Its own record has further notes. In P_Si(-1), P has left its site.", "DD-r²SCAN": 3.82, "HISS": 3.78, "r²SCAN": 2.6}, {"member": "P_Si in orthorhombic Si₂N₂O", "note": "0 is never the stable charge. Its own record has further notes. In P_Si(-1), P has left its site.", "DD-r²SCAN": 4.85, "HISS": 4.48, "r²SCAN": 3.3}, {"member": "P_Si in hafnon, HfSiO₄", "note": "0 is never the stable charge. Its own record has further notes. In P_Si(-1), P has left its site.", "DD-r²SCAN": 5.68, "HISS": 5.55, "r²SCAN": 4.03}, {"member": "P_Al in α-Al₂O₃", "note": "Its own record has further notes.", "DD-r²SCAN": 7.1, "HISS": 6.78, "r²SCAN": 5.19}]}, {"quantity": "the mean of the two charges' relaxation energies, in eV", "methods_and_checks": ["DFT, in supercells of 120 to 224 sites, with the screened hybrid HSE06, r²SCAN with 1/ε∞ of exact exchange (DD-r²SCAN), the middle-range hybrid HISS and plain r²SCAN. Each has its own band edges and its own curves, along the line between the two charges' minima. A small v is a vacancy. These missed their lab check: 20 in HSE06, mostly in GaN, were too large by 0.17 eV on average (53% of their mean), as an offset and not a factor, though changes within a host were good to 28%."], "members": [{"member": "P_Ga in zinc-blende GaP", "note": "Its own record has further notes.", "DD-r²SCAN": 0.3, "HISS": 0.33, "r²SCAN": 0.26}, {"member": "P_Ge in quartz-type GeO₂", "note": "0 is never the stable charge.", "DD-r²SCAN": 1.39, "HISS": 1.41, "r²SCAN": 1.13}, {"member": "P_Al in wurtzite AlN", "note": "-1 is never the stable charge. HSE06's and r²SCAN's rest on an extended curve.", "DD-r²SCAN": 1.89, "HISS": 1.97, "r²SCAN": 1.73}, {"member": "P_Hf in monoclinic HfO₂", "note": "0 is never the stable charge.", "DD-r²SCAN": 1.4, "HISS": 1.46, "r²SCAN": 1.2}, {"member": "P_Si in β-Si₃N₄", "note": "0 is never the stable charge. Its own record has further notes. In P_Si(-1), P has left its site.", "DD-r²SCAN": 2.55, "HISS": 2.61, "r²SCAN": 2.28}, {"member": "P_Si in orthorhombic Si₂N₂O", "note": "0 is never the stable charge. Its own record has further notes. In P_Si(-1), P has left its site.", "DD-r²SCAN": 2.72, "HISS": 2.74, "r²SCAN": 2.34}, {"member": "P_Si in hafnon, HfSiO₄", "note": "0 is never the stable charge. Its own record has further notes. In P_Si(-1), P has left its site.", "DD-r²SCAN": 2.84, "HISS": 2.94, "r²SCAN": 2.48}, {"member": "P_Al in α-Al₂O₃", "note": "Its own record has further notes. HSE06's, DD-r²SCAN's, HISS's and r²SCAN's rest on an extended curve.", "DD-r²SCAN": 3.41, "HISS": 3.48, "r²SCAN": 2.84}]}, {"quantity": "the classical barrier to capturing an electron, in eV, where the level is in the gap and the curves give one under 2.5", "methods_and_checks": ["DFT, in supercells of 120 to 224 sites, with the screened hybrid HSE06, r²SCAN with 1/ε∞ of exact exchange (DD-r²SCAN), the middle-range hybrid HISS and plain r²SCAN. Each has its own band edges and its own curves, along the line between the two charges' minima. A small v is a vacancy. These missed their lab check: half of 16 in HSE06 were 0.12 to 2.3 eV where the measured activation energy is under 0.09, so a high one doesn't show that the real capture is slow."], "members": [{"member": "P_Ga in zinc-blende GaP", "note": "Its own record has further notes. DD-r²SCAN's rests on an extended curve.", "DD-r²SCAN": 0.02, "HISS": 0.0, "r²SCAN": 0.0}, {"member": "P_Ge in quartz-type GeO₂", "note": "0 is never the stable charge.", "HISS": 0.03, "r²SCAN": 0.01}, {"member": "P_Al in wurtzite AlN", "note": "-1 is never the stable charge. DD-r²SCAN's and HISS's rest on an extended curve.", "DD-r²SCAN": 0.08}, {"member": "P_Hf in monoclinic HfO₂", "note": "0 is never the stable charge."}, {"member": "P_Si in β-Si₃N₄", "note": "0 is never the stable charge. Its own record has further notes. In P_Si(-1), P has left its site.", "HISS": 0.0, "r²SCAN": 0.03}, {"member": "P_Si in orthorhombic Si₂N₂O", "note": "0 is never the stable charge. Its own record has further notes. In P_Si(-1), P has left its site.", "HISS": 0.03, "r²SCAN": 0.0}, {"member": "P_Si in hafnon, HfSiO₄", "note": "0 is never the stable charge. Its own record has further notes. In P_Si(-1), P has left its site.", "HISS": 0.0, "r²SCAN": 0.01}, {"member": "P_Al in α-Al₂O₃", "note": "Its own record has further notes. HSE06's, DD-r²SCAN's, HISS's and r²SCAN's rest on an extended curve."}]}, {"quantity": "the classical barrier to capturing a hole, in eV, where the level is in the gap and the curves give one under 2.5", "methods_and_checks": ["DFT, in supercells of 120 to 224 sites, with the screened hybrid HSE06, r²SCAN with 1/ε∞ of exact exchange (DD-r²SCAN), the middle-range hybrid HISS and plain r²SCAN. Each has its own band edges and its own curves, along the line between the two charges' minima. A small v is a vacancy. These missed their lab check: half of 16 in HSE06 were 0.12 to 2.3 eV where the measured activation energy is under 0.09, so a high one doesn't show that the real capture is slow."], "members": [{"member": "P_Ga in zinc-blende GaP", "note": "Its own record has further notes. HSE06's is not found, as the level stops moving."}, {"member": "P_Ge in quartz-type GeO₂", "note": "0 is never the stable charge. r²SCAN's rests on an extended curve."}, {"member": "P_Al in wurtzite AlN", "note": "-1 is never the stable charge. HSE06's is not found, as too few points count."}, {"member": "P_Hf in monoclinic HfO₂", "note": "0 is never the stable charge."}, {"member": "P_Si in β-Si₃N₄", "note": "0 is never the stable charge. Its own record has further notes. In P_Si(-1), P has left its site. HSE06's is 0.1 to 0.5, by where the extension begins. HISS's rests on an extended curve. In HSE06 the range of the hole's barrier includes an extension from a point at which two orbitals seem to mix, which tends to be too high. In r²SCAN the carrier moves to other atoms on the way to the valence band, and the curves follow it."}, {"member": "P_Si in orthorhombic Si₂N₂O", "note": "0 is never the stable charge. Its own record has further notes. In P_Si(-1), P has left its site. HSE06's is not found, as the level stops moving. DD-r²SCAN's and HISS's rest on an extended curve. In HSE06 the carrier moves to other atoms on the way to the valence band, and the curves follow it."}, {"member": "P_Si in hafnon, HfSiO₄", "note": "0 is never the stable charge. Its own record has further notes. In P_Si(-1), P has left its site."}, {"member": "P_Al in α-Al₂O₃", "note": "Its own record has further notes. HSE06's is not found, as the level stops moving."}]}]}